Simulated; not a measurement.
{"formula": "Ti2TaZn", "space_group": "P4/mmm", "property": "magnetic ground state among collinear orders", "method": {"name": "r²SCAN", "program": "dft", "known_error": "On metals with no moment on V to Ni or in an f shell in our tests, it told rightly whether a magnet has a net moment or is an antiferromagnet in 4 of 7, gave moments to 7 of 18 that have no magnetic order, and made weak magnets' moments several times too large. Its competing phases and elements may have used any of our builds. Put on one zero, their energies agreed within 0.13 meV per atom in nine of ten, but about one magnetic run in fifty ended in another state."}, "notes": ["The moments are spins alone, and a site's is that within a sphere whose radius is about 0.4 of its atom's shortest bond.", "The values with spin–orbit coupling rest on a further run, with no atom moved and the spins started along c. All the others leave it out.", "r²SCAN can give a metal moments that are too large, or that the real one lacks, and can choose the wrong order."], "caution": "Some of these results are doubtful; see the notes after them.", "values": {"magnetic_order": "antiferromagnetic", "kind_of_order_is_decided_in_this_method": true, "net_moment_μB_per_formula_unit": 0.0, "site_moments_μB": {"Ti": [1.04, -1.04]}, "with_spin_orbit": {"sizes_of_spin_moments_μB": {"Ti": 1.02}}, "without_it_on_the_same_k_points": {"sizes_of_spin_moments_μB": {"Ti": 1.03}}, "list_of_orders": [{"order": "the ground state's order (spins opposed in all of the Ti–Ti pairs at 3.14 Å)", "energy_meV_per_magnetic_atom": -63}, {"order": "no moments", "energy_meV_per_magnetic_atom": 0}]}, "structure": {"cell": {"a": 3.29, "c": 6.203}, "sites": [["Ti", "2g", 0, 0, 0.2535], ["Ta", "1c", 0.5, 0.5, 0], ["Zn", "1d", 0.5, 0.5, 0.5]], "relaxed_in": "r²SCAN", "starting_structure": "a calculated one from the Alexandria database"}, "ground_state": {"method": "r²SCAN", "program": "dft", "energy_above_hull_meV_per_atom": 41}, "notes_on_the_results": {"notes": ["By their coarse meshes of k-points, the list's energies can be several meV off.", "Spins are parallel out to 3.06 Å, and opposed in all of the Ti–Ti pairs at 3.14 Å and in all at 3.29 Å. The spins form (111) layers 1.1 Å apart, two up and two down.", "This is the lowest state found from 19 collinear starts. The list's distances and energies, per Ti, are from rougher runs with fewer k-points, on one structure close to the final one. With the two compared states relaxed and with the full k-points, this state lies 46 meV per Ti below the state without moments."]}}